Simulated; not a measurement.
{"formula": "TlAuBr6", "space_group": "P-1", "property": "band gap", "method": {"name": "HSE06, without phonons or spin–orbit coupling, but for the values that name the coupling", "program": "dft", "known_error": "In our one test on a compound with trivalent Cu, Ag or Au, the mixed-valent AgO, HSE06's gap was a few tenths of an eV narrower than the measured one, though it often overstates other metals' gaps between d levels."}, "notes": ["HSE06's band edges were sought on its k-mesh, at points where the ground state's bands lie at or near their edges, and where its own levels pointed to a narrower gap. So a place that symmetry doesn't fix is usually taken from those bands, and is only rough.", "The change that spin–orbit coupling makes to the gap is from HSE06 made self-consistent with it.", "In our tests on five halides of Tl or Pb, HSE06's gap with the coupling was 0.4 to 1.0 eV narrower than the measured one.", "Coordinates of k are in the reciprocal axes of the conventional cell."], "values": {"band_gap_eV": 2.0, "gap_type": "indirect", "valence_top_at": "near k = (−0.18, 0.05, 0.27)", "conduction_bottom_at": "near k = (0.25, 0.36, 0.37)", "least_direct_gap_eV": 2.09, "least_direct_gap_at": "zone-boundary point k = (0.5, 0.5, 0.5)", "band_gap_with_spin_orbit_eV": 1.96, "least_direct_gap_with_spin_orbit_eV": 2.0}, "structure": {"cell": {"a": 5.97, "b": 7.262, "c": 6.633, "alpha": 68.25, "beta": 72.52, "gamma": 81.96}, "sites": [["Tl", "1a", 0, 0, 0], ["Au", "1e", 0.5, 0.5, 0], ["Br", "2i", 0.0884, 0.7963, 0.3695], ["Br", "2i", 0.2632, 0.3807, 0.8298], ["Br", "2i", 0.4373, 0.8372, 0.7535]], "relaxed_in": "r²SCAN+rVV10", "starting_structure": "a calculated one from the Alexandria database"}, "ground_state": {"method": "r²SCAN+rVV10", "program": "dft", "energy_above_hull_meV_per_atom": 33, "band_gap_eV": 1.27, "band_gap_with_spin_orbit_eV": 1.23, "magnetic_order": "none"}, "notes_on_the_results": {"notes": ["In hindsight, the test on AgO probably shows no error of HSE06's."]}, "run_times": {"this_property": ["HSE06 single point with band energies, 2 runs (8 atoms): 8 s (18 k-points, bands at 3 k-points) and 23 s (60 k-points, bands at 9 k-points) on 16 vCPUs (Intel Xeon).", "HSE06+SOC single point with band energies (8 atoms, 18 k-points, bands at 3 k-points): 66 s on 16 vCPUs (Intel Xeon).", "Together these used 26 vCPU-minutes."]}}